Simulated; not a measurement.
{"formula": "Ta2RuPtSn2", "space_group": "I-42d", "property": "point defect", "of": {"defect": "Ru vacancy"}, "method": {"name": "DD-RSH-CAM supercell at one k-point, with the atoms held where r²SCAN left them after a search in PBEsol, and corrected for its size", "program": "VASP 6.6.1, with our DFT code for the band gap and the permittivities, and pydefect 0.10.1 for the correction"}, "notes": ["Charges from +2 to −2 were calculated, in a supercell of 60 atoms whose images lie 11.6 Å apart. There, at one mean-value k-point, away from Γ, VASP relaxed eleven defect structures with PBEsol, and then, with r²SCAN, the best at each charge that the defect held. A relaxation stops, often at its first step in the second functional, once it is predicted to gain under 4 meV more in the first or 8 meV in the second, and that gain is counted. One that runs out of steps may have up to 50 meV left. The size correction (after Kumagai and Oba) uses a static permittivity of 27 to 28 by axis.", "This method has missed carriers that trap themselves on low-spin Co in its oxides, so it may miss one on Pt and Ru here, and a level near a band edge may in truth be deeper.", "Each charge's spin was chosen at a k-point that splits degenerate levels, and in PBEsol unless another came close there, so a higher one may be the true one.", "The remaining notes are on the crystal's structure and ground state.", "In an intermetallic compound, boride, carbide or silicide of a transition metal, the gap in r²SCAN can be too wide as well as too narrow."], "caution": "Some of these results are doubtful; see the notes after them.", "values": {"host_band_gap_eV": 1.27, "stable_charges": [2, 1, 0], "transition_levels": [{"charges": "+2/+1", "above_valence_band_eV": null, "below_conduction_band_eV": null}, {"charges": "+1/0", "above_valence_band_eV": null, "below_conduction_band_eV": null}]}, "structure": {"cell": {"a": 6.205, "c": 12.374}, "sites": [["Ta", "8d", 0.2424, 0.25, 0.125], ["Ru", "4a", 0, 0, 0], ["Pt", "4b", 0, 0, 0.5], ["Sn", "8d", 0.7547, 0.25, 0.125]], "relaxed_in": "r²SCAN", "starting_structure": "a calculated one from the Open Quantum Materials Database"}, "ground_state": {"method": "r²SCAN", "program": "our DFT code", "energy_above_hull_meV_per_atom": 0, "magnetic_order": "none"}, "notes_on_the_results": {"notes": ["VASP then ran DD-RSH-CAM on three of the defect's structures and on the perfect cell, with the atoms held. Those are the states that were stable in r²SCAN or might become so, and the hybrid hasn't tested any other charge. The valence-band top is the perfect cell's highest level, moved by r²SCAN's step from its k-point to the true top, and the gap of 1.3 eV is DD-RSH-CAM's by our DFT code. These values leave out spin–orbit coupling, which narrows the ground state's gap by 0.05 eV. DD-RSH-CAM's share of exact exchange falls from 100% at short range to 5% at long range, which is the inverse of the crystal's electronic permittivity, and is half way between at 0.3 Å. Where a band edge is made of d levels whose shell isn't full, DD-RSH-CAM's gap can be far too wide: by 1 to 3 eV in the monoxides from MnO to NiO (Liu et al., 2020, J. Phys.: Condens. Matter 32, 015502). In our tests it is 0.7 eV too wide in TiO₂, whose shell is empty, and in LiCoO₂, whose cobalt has no moment, it is 6.5 eV where HSE06 gives 4.2.", "A carrier is widely spread in the hybrid. In so small a cell its exchange with itself and the size correction then make its level too deep, so that isn't settled.", "As the Fermi level rises through the gap, the defect's charge goes from +2 to +1, then 0. (+2/+1) isn't settled, and came out 0.84 eV above the valence-band top and 0.43 eV below the conduction-band bottom. (+1/0) isn't settled, and came out 0.94 eV above the valence-band top and 0.33 eV below the conduction-band bottom. No negative state was found to be stable in the gap.", "Counting from the valence-band top, the study from r²SCAN's energies, in HSE06's gap of 1.4 eV, has (+2/+1) at 1.14 eV; (+1/0) at 1.25 eV. That puts (+2/+1) 0.30 eV and (+1/0) 0.20 eV below HSE06's conduction-band bottom.", "At a charge of 0, with two unpaired electrons and 54% of the atoms' spin on four Ta, its 4 nearest Ta (at first 2.66 Å away) move about 0.05 Å inwards, and its 4 nearest Sn (at first 2.67 Å away) move about 0.15 Å inwards. At a charge of +1, with one unpaired electron and 60% of the atoms' spin on four Ta, its 4 nearest Ta (at first 2.66 Å away) move about 0.05 Å inwards, and its 4 nearest Sn (at first 2.67 Å away) move about 0.15 Å inwards. At a charge of +2, its 4 nearest Ta (at first 2.66 Å away) move by under 0.05 Å on average, and its 4 nearest Sn (at first 2.67 Å away) move about 0.15 Å inwards.", "At a charge of +1 and 0 a carrier has a wide orbital, which in so small a cell gains up to 0.10 eV too much by exchange with itself, so it may be bound that much less.", "In r²SCAN another spin lay about as low at a charge of 0. The hybrid wasn't run with that spin, so such a charge may be more stable than it seems here."], "on_the_method": {"known_error": "This sort of defect wasn't checked systematically, but donors' levels deeper than 0.1 eV were 0.4 eV from measured ones on average, and anion vacancies' 0.2 eV."}}, "run_times": {"this_property": ["Our DFT code, r²SCAN DFPT permittivity and Born charges with their ground state (12 atoms, 5×5×5 k-mesh, further k-points of its own for the field's response): 40 s on 16 vCPUs (AMD EPYC).", "Our DFT code, RPA@r²SCAN dielectric matrix at one q-point with its ground state (12 atoms, 4 k-points, 994 empty bands, 150 eV screening cutoff): 61 s on 16 vCPUs (Intel Xeon).", "Our DFT code, DD-RSH-CAM single point (12 atoms, 75 k-points): 2.0 min on 16 vCPUs (Intel Xeon).", "Our DFT code, DD-RSH-CAM's screened stand-in single point with band energies (12 atoms, 75 k-points, bands at 4 k-points): 3.0 min on 16 vCPUs (Intel Xeon).", "Our DFT code, r²SCAN single point (12 atoms, 36 k-points): 12 s on 4 vCPUs (Intel Xeon).", "Our DFT code, HSE06 single point with band energies (12 atoms, 75 k-points, bands at 4 k-points): 81 s on 16 vCPUs (AMD EPYC).", "Our DFT code, r²SCAN single point with band energies (12 atoms, 75 k-points, bands at 4 k-points): 10 s on 4 vCPUs (Intel Xeon).", "Our DFT code, r²SCAN DFPT Γ-point phonons, permittivity and Born charges with their ground state (12 atoms, 5×5×5 k-mesh, further k-points of its own for the field's response): 80 s on 16 vCPUs (AMD EPYC).", "pydefect, finite-size charge corrections, 14 runs: 2 to 3 s each on 4 vCPUs (AMD EPYC), summing to 31 s.", "Its runs, timed or not, include those on the perfect crystal, and the semilocal search for the defect's structures."]}}